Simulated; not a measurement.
{"material": "amorphous Sb₃₁As₁₃Se₅₆", "nominal_atomic_percent": {"As": 13.0, "Sb": 31.0, "Se": 56.0}, "how_its_cells_were_made": "A learned potential (a NEP) cooled 6 melts of about 100 atoms (starting temperature 1200 K) at 0.7 K/ps, under 0.3 GPa, and another, PET-MAD, annealed them. VASP, in r²SCAN+rVV10 without spin, then relaxed each glass's atoms and volume at 0 K. The melts were cooled under a load, which was chosen to bring six trial glasses near their measured densities. So fast a quench leaves more disorder than a real glass has, and the composition may really crystallise or unmix.", "cells": 6, "density": {"method": "The volume that VASP's r²SCAN+rVV10 gave after the learned potential's quench.", "known_error": "It was about 4% under the measured density in 32 chalcogenide glasses and films.", "g_per_cm3": 5.07}, "thermal_conductivity": {"method": "Calculated by the harmonic theory of Allen and Feldman, in r²SCAN+rVV10 without spin, by our plane-wave PAW DFT code. That relaxed each cell's atoms again at its volume, to 0.003 eV/Å, and found its force constants by perturbation theory, at 300 eV and Γ. They were interpolated to 4×4×4 wavevectors, with the long-ranged forces of the Born charges. Those forces are left out in cell 2, where the filled and empty levels at that k-point, which may be a defect's, lie within 0.5 eV, and the levels there are smeared by 0.05 eV. A mode's diffusivity sums its couplings to the others by the heat flux, and we gave that sum's delta function a Gaussian's standard deviation of 0.34 to 0.35 meV, which is four spacings of the lower half of the modes. The modes have Bose–Einstein statistics, and the structure is frozen at every temperature. Anharmonicity, the long free paths of sound waves, any electrons' heat and a film's interfaces are left out.", "known_error": "It usually reads low, and it failed its check on changes. For about 35 chalcogenide glasses and films at room temperature, it gave a median of about 0.75 of the measured value, and 0.6 to 1.15 for eight in ten. Most bulk selenides read about 0.7, as did Ge₂Sb₂Te₅, the best-measured film, while one laboratory's films and two Te-rich glasses mostly read high. It followed the changes among bulk Ge–Ga–Se glasses, but among like tellurides it did worse than assuming none. Other temperatures are unchecked, and many such glasses soften or crystallise below 600 K.", "numerical_tests": "In tests on about ten chalcogenide cells, another k-point moved the value at 300 K by up to 4%, and the recommended 500 eV by about 1% at most. Leaving out the Born charges' forces lowered it by 2 to 6%. VASP's force constants, with our own sum, gave 7% more in one cell. Twice the atoms moved GeSe₂'s by −1 ± 3%.", "cautions": ["Some of these results are doubtful; see the notes after them."], "at_300_k_w_per_m_k": 0.163, "its_standard_error_over_the_cells": 0.003, "by_cell_at_300_k_w_per_m_k": {"1": 0.171, "2": 0.162, "3": 0.157, "4": 0.172, "5": 0.162, "6": 0.155}, "thermal_diffusivity_at_300_k_mm2_per_s": 0.123, "by_temperature_w_per_m_k": {"100 K": 0.147, "150 K": 0.156, "200 K": 0.16, "250 K": 0.162, "300 K": 0.163, "400 K": 0.164, "500 K": 0.165, "600 K": 0.165}, "notes_on_the_results": {"cautions": ["In cell 6, some interpolated modes away from Γ are imaginary, and are left out."]}}, "minimum_thermal_conductivity": {"method": "Cahill and Pohl's formula, for comparison, with the speeds of sound from Voigt's averages of VASP's r²SCAN+rVV10 elastic constants. For those a learned potential proposed how the ions follow a strain.", "known_error": "It reads high. For about 35 chalcogenides, the value at 300 K was a median 1.3 times the measured one, and 1.1 to 2.1 for eight in ten. Such cells' Young's moduli average about 14% under the measured ones, so the speeds are probably a little low.", "longitudinal_and_transverse_speeds_km_per_s": [2.23, 1.21], "at_300_k_w_per_m_k": 0.26, "at_high_temperature_w_per_m_k": 0.27}, "thermodynamics": {"method": "Our harmonic sums over the same r²SCAN+rVV10 modes of our DFT code, at constant volume.", "known_error": "They weren't checked against measurements. They leave out anharmonicity, expansion, the glass transition and the configurational entropy.", "heat_capacity_j_per_g_k": {"100 K": 0.205, "150 K": 0.236, "200 K": 0.25, "250 K": 0.258, "300 K": 0.262, "400 K": 0.266, "500 K": 0.268, "600 K": 0.269}, "vibrational_entropy_at_300_k_j_per_k_and_mole_of_atoms": 44.3, "zero_point_energy_mev_per_atom": 22.8}, "vibrations": {"method": "Our sums over the same harmonic r²SCAN+rVV10 modes and Allen–Feldman diffusivities of our DFT code, with the cells pooled. A participation ratio is 1 where all atoms share a mode's energy equally.", "known_error": "They weren't checked against measurements. In four cells of various glasses, VASP's wavenumbers agreed within about 5 cm⁻¹ (root mean square). So small a cell describes the lowest band poorly, and overstates a localised mode's participation ratio.", "columns": ["per cent of the modes", "their mean diffusivity in mm²/s", "per cent of the conductivity at 300 K", "their mean participation ratio at Γ", "per cent of the infrared intensity at Γ, by the Born charges of cells 1, 3, 4, 5 and 6"], "by_wavenumber_per_cm": {"0 to 20": [2.8, 0.468, 11.0, 0.44, 0.5], "20 to 40": [9.8, 0.29, 24.0, 0.48, 2.9], "40 to 60": [12.6, 0.195, 20.7, 0.48, 3.9], "60 to 80": [12.2, 0.14, 14.2, 0.45, 7.2], "80 to 100": [10.8, 0.109, 9.8, 0.4, 8.0], "100 to 120": [8.0, 0.083, 5.5, 0.3, 8.7], "120 to 140": [4.3, 0.049, 1.7, 0.16, 6.1], "140 to 160": [4.0, 0.048, 1.6, 0.11, 11.1], "160 to 180": [5.7, 0.061, 2.8, 0.16, 18.5], "180 to 200": [8.6, 0.059, 4.0, 0.23, 14.6], "200 to 220": [9.6, 0.043, 3.2, 0.21, 10.2], "220 to 240": [6.4, 0.021, 1.1, 0.12, 4.9], "240 to 260": [3.9, 0.009, 0.3, 0.06, 2.4], "260 to 280": [1.3, 0.004, 0.0, 0.04, 1.2]}}, "dielectric_response": {"method": "Perturbation theory in r²SCAN+rVV10 by our DFT code, on one shifted k-point, with the ions' part from the harmonic modes at Γ. One soft mode can dominate that part in a cell, so these are medians over cells 1, 3, 4, 5 and 6.", "known_error": "These weren't checked against measurements, and defect levels in a quenched cell's gap can inflate them. In 99 chalcogenide cells the electronic constant was a median 6% above that of a method in VASP, and the static one 9%. In cells 1, 3, 4, 5 and 6, the program warned that the k-points may be too few for this response.", "electronic_dielectric_constant": 10.6, "static_dielectric_constant": 26.8, "mean_born_charges_e": {"As": 1.04, "Sb": 3.07, "Se": -1.97}}, "run_times": ["r²SCAN+rVV10 relaxation, perturbation theory with a field and Allen–Feldman sums in our DFT code, 5 runs (100 atoms): 994 to 1,152 s each on 16 vCPUs (AMD EPYC).", "r²SCAN+rVV10 relaxation, perturbation theory and Allen–Feldman sums in our DFT code (100 atoms): 896 s on 16 vCPUs (AMD EPYC)."]}